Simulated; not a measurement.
{"material": "amorphous SiO₂/largely crystalline HfO₂ with an oxide layer of 50% La and 50% Zr, at 3.6×10¹⁴ cations/cm²", "family": "thinner and thicker dipole layers between amorphous silica and largely crystalline hafnia", "design": {"dopant": "La", "codopant": "Zr", "share": 50, "cations": 4}, "added_cations_1e14_per_cm2": {"La": 1.81, "Zr": 1.81}, "method": "Learned potentials made this structure. NEP89 quenched the two films, and PET-MAD relaxed them, and then, with every mass set to 25 u, melted the middle of the stack at 5000 K, held it at 3200 K for 4.5 ps, cooled it to 1400 K in 9 ps and then to 100 K, and relaxed it. r²SCAN at 500 eV (PAW, Γ point, dipole correction) then relaxed it for up to 12 steps, towards 0.12 eV/Å. Atoms tagged 0 stayed where the potentials put them, and those tagged 2 moved as one body. The undoped stacks' and crystalline oxides' values were calculated beforehand in the DFT code, with the same PAW files. A threshold shift is the vacuum step of a blank, which is the same stack with a layer of HfO₂, less this stack's. The blank's layer has as many cations as this one. What HSE06 adds to the blank is taken from a blank with eight. No cell was tested for whether bonds still join the silica to the hafnia.", "check_against_measurements": "At this dose the method failed its check. With La, Al and Y, mean shifts from the blank were 0.165 V off, where predicting no shift gives 0.166, though the three came out in the measured order. From the stack with no layer, which wasn't the check's zero, they were 0.05 V off. The measured values were interpolated or scaled from other doses, and the other elements and quantities are unchecked at this one. Measured with La alone, in other stacks: −55 mV for each 10¹⁴/cm² (Suarez-Segovia et al., IEEE Electron Device Letters), and −0.35 V from a cap of unknown dose (Sato et al., VLSI Symposium 2008). No measured shift was compared for Zr.", "limits": "There is no silicon channel, gate metal or fixed charge, and the layer was put at the interface by hand. The potentials have no explicit long-range electrostatics. PET-MAD's energies favour large dipoles more than r²SCAN's do, so it probably exaggerates differences between layers. The slab's free faces can set its gap. The melt's height is fixed by an assumed volume for each oxide, which the added thickness mostly repeats.", "note": "This is one small glass. Its step scatters from glass to glass by 0.6 to 1.2 V, depending on the layer, so only the mean of many is a prediction. A state's shares are as the DFT code divides it among the atoms, and another division would give other shares.", "zero_of_the_shifts": "The blank only adds HfO₂ to HfO₂, which should shift nothing, yet its vacuum step lies 0.21 ± 0.05 V from that of the stack with no layer, for an unknown cause. So the zero of these shifts is unsure by about that much, and those from the blank were mostly more negative than the measured ones.", "threshold_shift_of_all_cells_V": {"mean": -0.257, "standard_error": 0.071, "cells": 127, "mean_from_the_stack_with_no_layer": -0.046}, "r2SCAN": {"vacuum_step_hafnia_less_silica_eV": 0.559, "slab_gap_eV": 3.114, "highest_filled_state_shares": {"O": 0.96, "Si": 0.0, "Hf": 0.04, "La": 0.0, "Zr": 0.0}, "lowest_empty_state_shares": {"O": 0.18, "Si": 0.01, "Hf": 0.06, "La": 0.67, "Zr": 0.09}, "threshold_shift_V": -1.807, "largest_force_left_eV_per_angstrom": 0.11, "dopants": {"La": {"effective_coordination_number": 5.63, "oxygen_bond_angstrom": 2.482, "share_of_its_oxygens_on_Si": 0.75, "share_of_its_oxygens_on_Hf": 0.42}, "Zr": {"effective_coordination_number": 4.89, "oxygen_bond_angstrom": 2.062, "share_of_its_oxygens_on_Si": 0.36, "share_of_its_oxygens_on_Hf": 0.73}}, "Si_O_Si_bridges": 42, "oxygens_on_one_Si": 13, "O_O_bonds": 0}, "structure_from_the_learned_potentials": {"cell_angstrom": [10.5, 10.5, 28.0], "elements": "O O O O O O O O O O Si O O Si O Si O Si Si Si O O Si O Si Si O O O O O O O O O Si Si Si Si O O O O Si Si Si Si O O O O O O Si O Si Si Si O Si Si O O O Si O O O O O O O Hf O O Hf O O O Hf Hf O Hf O Hf Hf Hf Hf O Hf O O Hf O O O Hf Hf Hf O O O O O O O O O O O O Hf Hf O Hf Hf O O O Hf O O Hf O O O O O Hf O O O O O O Hf O O Hf O O O O Hf O O La Zr O O La O Zr O O", "tags": "00000010100110011001011100111000000101111111001101010010101110101011111111121122221111221121212211222221111222121122121111112121212212212211222211111111111", "positions_angstrom": [[5.554, 1.892, 6.21], [6.562, 4.452, 5.702], [10.26, 9.547, 7.647], [0.335, 1.472, 8.766], [4.855, 10.169, 7.574], [3.696, 0.195, 5.234], [7.728, 2.106, 11.854], [0.95, 10.071, 5.32], [10.2, 8.728, 12.485], [6.982, 8.707, 7.675], [5.445, 3.518, 6.504], [2.105, 5.6, 14.579], [3.125, 0.14, 11.806], [2.313, 3.588, 6.138], [0.058, 5.784, 7.913], [3.639, 6.98, 9.592], [2.529, 4.574, 12.085], [0.138, 5.9, 6.298], [1.889, 1.726, 8.37], [6.041, 5.726, 15.474], [4.656, 7.613, 8.479], [2.264, 6.67, 8.814], [0.55, 5.238, 14.355], [7.927, 3.646, 9.578], [2.177, 0.62, 5.694], [10.296, 10.442, 8.976], [6.949, 7.124, 12.418], [1.612, 2.247, 11.798], [9.963, 3.053, 11.207], [8.821, 9.131, 5.617], [3.919, 3.954, 6.046], [5.776, 3.847, 8.094], [0.394, 7.495, 5.948], [2.238, 0.575, 7.302], [6.264, 9.827, 5.434], [3.564, 9.048, 12.068], [7.304, 8.705, 6.062], [3.001, 1.631, 11.197], [0.902, 5.922, 9.297], [0.288, 4.384, 13.008], [8.74, 0.194, 9.571], [6.539, 5.75, 10.106], [3.522, 8.183, 10.677], [3.97, 4.466, 11.452], [7.601, 5.665, 6.144], [6.919, 4.729, 8.898], [7.764, 9.57, 10.311], [1.632, 8.554, 15.396], [7.612, 5.646, 7.766], [4.024, 5.495, 10.187], [9.173, 5.46, 5.697], [6.635, 0.394, 14.178], [2.057, 3.175, 7.685], [10.387, 9.056, 6.104], [0.462, 9.63, 10.233], [5.102, 0.3, 6.09], [6.697, 5.728, 11.729], [5.566, 8.991, 8.44], [1.061, 4.524, 10.09], [10.182, 8.283, 10.938], [8.398, 3.38, 11.104], [7.103, 7.134, 5.607], [5.331, 4.891, 12.3], [1.957, 2.213, 5.271], [1.015, 3.863, 11.63], [1.336, 4.87, 5.788], [6.198, 9.487, 9.867], [5.067, 4.42, 15.79], [4.208, 2.771, 11.431], [0.318, 6.902, 10.465], [2.891, 1.53, 9.597], [7.768, 9.908, 11.905], [5.113, 3.059, 17.345], [1.297, 2.099, 19.106], [7.203, 4.143, 17.657], [1.34, 7.269, 21.234], [9.749, 2.618, 17.346], [8.328, 1.594, 19.213], [8.34, 5.903, 22.71], [10.09, 4.604, 22.339], [4.842, 2.02, 21.237], [4.842, 5.9, 22.706], [8.012, 8.208, 17.31], [8.679, 10.318, 17.41], [1.272, 2.996, 17.029], [6.776, 8.922, 13.367], [6.588, 9.853, 22.336], [6.593, 4.607, 22.337], [10.046, 8.162, 16.809], [6.724, 0.569, 18.614], [6.588, 8.38, 20.944], [4.892, 6.979, 19.123], [1.339, 2.018, 21.238], [8.084, 7.065, 18.949], [1.339, 8.709, 22.759], [8.338, 0.651, 22.713], [3.137, 7.202, 14.886], [10.186, 0.842, 18.562], [10.088, 9.854, 22.337], [3.091, 3.13, 20.953], [10.09, 3.13, 20.951], [8.337, 8.71, 22.756], [4.843, 3.46, 22.763], [0.116, 4.261, 15.623], [1.142, 0.931, 16.975], [6.589, 1.613, 16.791], [4.765, 4.483, 18.65], [4.836, 0.651, 22.709], [10.09, 8.38, 20.947], [3.09, 8.381, 20.947], [3.051, 6.982, 16.893], [8.339, 7.268, 21.232], [3.116, 5.912, 18.633], [2.746, 8.203, 13.135], [4.839, 7.269, 21.232], [3.091, 4.604, 22.339], [1.079, 9.895, 18.927], [1.341, 5.899, 22.707], [6.479, 9.257, 17.98], [6.454, 5.784, 18.714], [1.586, 7.18, 19.07], [7.942, 8.769, 15.151], [1.595, 8.496, 17.556], [7.3, 4.895, 14.818], [8.341, 3.461, 22.763], [7.878, 4.637, 12.033], [10.087, 5.851, 20.751], [3.301, 2.296, 16.977], [8.34, 2.018, 21.239], [4.902, 1.56, 18.942], [1.339, 3.458, 22.766], [3.082, 0.602, 20.752], [1.925, 4.518, 17.977], [3.09, 5.853, 20.753], [10.086, 0.602, 20.754], [2.838, 0.716, 18.447], [4.84, 8.708, 22.76], [6.587, 0.602, 20.753], [8.06, 0.506, 15.554], [3.288, 9.593, 17.571], [1.337, 0.65, 22.711], [6.592, 5.852, 20.749], [6.593, 3.131, 20.95], [3.088, 9.856, 22.337], [8.335, 2.409, 14.822], [10.109, 6.541, 14.354], [9.827, 0.809, 12.326], [8.6, 3.805, 16.237], [8.693, 8.231, 10.237], [6.695, 6.59, 16.739], [6.372, 2.798, 13.613], [5.03, 9.222, 12.675], [10.261, 8.488, 14.751], [5.177, 6.862, 14.672], [9.752, 0.069, 14.464]]}, "structure_after_r2SCAN": {"cell_angstrom": [10.5, 10.5, 28.0], "elements": "O O O O O O O O O O Si O O Si O Si O Si Si Si O O Si O Si Si O O O O O O O O O Si Si Si Si O O O O Si Si Si Si O O O O O O Si O Si Si Si O Si Si O O O Si O O O O O O O Hf O O Hf O O O Hf Hf O Hf O Hf Hf Hf Hf O Hf O O Hf O O O Hf Hf Hf O O O O O O O O O O O O Hf Hf O Hf Hf O O O Hf O O Hf O O O O O Hf O O O O O O Hf O O Hf O O O O Hf O O La Zr O O La O Zr O O", "tags": "00000010100110011001011100111000000101111111001101010010101110101011111111121122221111221121212211222221111222121122121111112121212212212211222211111111111", "positions_angstrom": [[5.554, 1.892, 6.21], [6.562, 4.452, 5.702], [10.26, 9.547, 7.647], [0.335, 1.472, 8.766], [4.855, 10.169, 7.574], [3.696, 0.195, 5.234], [7.715, 2.185, 11.877], [0.95, 10.071, 5.32], [10.146, 8.787, 12.481], [6.982, 8.707, 7.675], [5.445, 3.518, 6.504], [1.976, 5.751, 14.54], [3.089, 0.232, 11.797], [2.313, 3.588, 6.138], [0.058, 5.784, 7.913], [3.593, 7.049, 9.585], [2.5, 4.654, 12.108], [0.138, 5.9, 6.298], [1.889, 1.726, 8.37], [5.89, 5.832, 15.416], [4.656, 7.613, 8.479], [2.226, 6.729, 8.794], [0.428, 5.355, 14.332], [7.921, 3.658, 9.582], [2.177, 0.62, 5.694], [10.296, 10.442, 8.976], [6.906, 7.213, 12.37], [1.594, 2.33, 11.798], [9.951, 3.118, 11.204], [8.821, 9.131, 5.617], [3.919, 3.954, 6.046], [5.776, 3.847, 8.094], [0.394, 7.495, 5.948], [2.238, 0.575, 7.302], [6.264, 9.827, 5.434], [3.486, 9.133, 12.026], [7.304, 8.705, 6.062], [2.98, 1.717, 11.197], [0.886, 5.962, 9.304], [0.23, 4.483, 12.984], [8.733, 0.205, 9.544], [6.514, 5.769, 10.078], [3.434, 8.28, 10.625], [3.936, 4.556, 11.461], [7.601, 5.665, 6.144], [6.919, 4.729, 8.898], [7.75, 9.606, 10.31], [1.449, 8.684, 15.349], [7.612, 5.646, 7.766], [3.979, 5.583, 10.2], [9.173, 5.46, 5.697], [6.495, 0.49, 14.126], [2.057, 3.175, 7.685], [10.387, 9.056, 6.104], [0.461, 9.629, 10.22], [5.102, 0.3, 6.09], [6.678, 5.803, 11.704], [5.566, 8.991, 8.44], [1.067, 4.566, 10.086], [10.153, 8.316, 10.945], [8.386, 3.444, 11.119], [7.103, 7.134, 5.607], [5.31, 4.979, 12.285], [1.957, 2.213, 5.271], [0.99, 3.938, 11.64], [1.336, 4.87, 5.788], [6.191, 9.51, 9.851], [4.938, 4.496, 15.687], [4.18, 2.865, 11.422], [0.284, 6.925, 10.474], [2.89, 1.579, 9.596], [7.726, 9.977, 11.891], [4.926, 3.191, 17.301], [1.1, 2.259, 19.067], [7.018, 4.276, 17.611], [1.142, 7.439, 21.198], [9.562, 2.791, 17.349], [8.12, 1.749, 19.165], [8.141, 6.073, 22.674], [9.892, 4.774, 22.303], [4.644, 2.19, 21.201], [4.644, 6.07, 22.67], [7.815, 8.334, 17.281], [8.508, 10.446, 17.384], [1.097, 3.144, 17.026], [6.686, 9.011, 13.337], [6.39, 10.023, 22.3], [6.394, 4.777, 22.301], [9.861, 8.284, 16.785], [6.52, 0.712, 18.593], [6.39, 8.55, 20.908], [4.712, 7.137, 19.077], [1.141, 2.188, 21.202], [7.888, 7.214, 18.916], [1.14, 8.879, 22.723], [8.14, 0.821, 22.678], [2.992, 7.354, 14.874], [9.984, 1.0, 18.54], [9.89, 10.024, 22.301], [2.893, 3.3, 20.917], [9.892, 3.3, 20.915], [8.139, 8.88, 22.72], [4.645, 3.63, 22.728], [-0.018, 4.379, 15.584], [0.944, 1.083, 16.935], [6.371, 1.715, 16.744], [4.58, 4.646, 18.564], [4.638, 0.821, 22.673], [9.892, 8.55, 20.911], [2.892, 8.551, 20.911], [2.889, 7.137, 16.858], [8.141, 7.438, 21.196], [2.927, 6.078, 18.606], [2.639, 8.343, 13.102], [4.641, 7.439, 21.196], [2.893, 4.774, 22.303], [0.896, 10.056, 18.882], [1.142, 6.069, 22.671], [6.303, 9.405, 17.927], [6.256, 5.926, 18.692], [1.399, 7.348, 19.025], [7.779, 8.865, 15.133], [1.409, 8.654, 17.518], [7.178, 5.044, 14.769], [8.142, 3.631, 22.728], [7.868, 4.725, 12.004], [9.889, 6.021, 20.716], [3.104, 2.454, 16.953], [8.142, 2.188, 21.203], [4.713, 1.728, 18.903], [1.141, 3.628, 22.731], [2.884, 0.772, 20.716], [1.755, 4.673, 17.958], [2.892, 6.023, 20.717], [9.887, 0.772, 20.718], [2.638, 0.863, 18.42], [4.641, 8.878, 22.724], [6.389, 0.772, 20.717], [7.872, 0.634, 15.551], [3.094, 9.769, 17.504], [1.139, 0.82, 22.675], [6.393, 6.022, 20.713], [6.394, 3.301, 20.914], [2.89, 10.026, 22.301], [8.176, 2.532, 14.862], [9.961, 6.635, 14.321], [9.785, 0.873, 12.335], [8.45, 3.975, 16.238], [8.67, 8.264, 10.235], [6.508, 6.705, 16.697], [6.281, 2.907, 13.593], [4.974, 9.256, 12.572], [10.075, 8.58, 14.746], [5.024, 6.965, 14.611], [9.567, 0.168, 14.437]]}, "run_times": ["melt and quench of 2 cells with the learned potential PET-MAD, 64 runs (155 atoms): 3,767 to 5,596 s each on 4 vCPUs (AMD EPYC, Intel Xeon).", "r²SCAN relaxation, 128 runs (155 atoms): 109 to 782 s each on 16 vCPUs (AMD EPYC, Intel Xeon).", "HSE06 single point, 3 runs (155 atoms): 532 to 714 s each on 16 vCPUs (AMD EPYC, Intel Xeon)."]}